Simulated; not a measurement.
{"formula": "ZrCuP", "space_group": "P-6m2", "property": "orbital make-up of the electronic states", "method": {"name": "r²SCAN, with Löwdin's projections of the states", "program": "our DFT code", "known_error": "In our tests on 61 crystals, our DFT code and VASP agreed within 0.05 eV on a centre and 1 point on a share nine times in ten, but another choice of orbitals often changes a share by 10 to 60% of itself, and typically moves a centre by 0.1 eV, or by 0.3 for an early metal's d and 0.7 for a metal's p."}, "notes": ["Our DFT code projects the states on free atoms' orbitals, made orthogonal by Löwdin's method, and our own script averages over energy, so counts and shares are approximate.", "A shell's centre is the mean energy of the middle 80% of its filled states, over all its element's atoms, and its marks are the means around their 10% and 90% points. Its count includes its share of the bonds, so a formally empty shell has one too.", "Energies are from the Fermi level, and states are counted down to −12 eV, or −17 for Zr 4d and P 3p. A shell may have gaps between its marks, so its centre is a mean and needn't be a level. Weight in a distant band can pull a mark far out, and the centre too.", "Densities of states are of both spins, and are converged to about 5%, except beside narrow peaks and in dips. Those at the Fermi level are averaged over about 0.1 eV, so beside a steep edge they take in its tail.", "The rest of the states lies in shells that aren't named, such as most elements' outer s, or in no orbital, as between the atoms. Most metals' empty p shells aren't projected on, so their neighbours' counts and shares take in part of that weight."], "values": {"filled_shells": {"Zr 4d": {"electrons_per_atom": 3.3, "centre_eV": -3.03, "lower_mark_eV": -8.0, "upper_mark_eV": -0.7}, "Cu 3d": {"electrons_per_atom": 9.5, "centre_eV": -4.76, "lower_mark_eV": -6.2, "upper_mark_eV": -3.2}, "P 3p": {"electrons_per_atom": 3.9, "centre_eV": -5.19, "lower_mark_eV": -7.5, "upper_mark_eV": -2.5}}, "states_at_the_fermi_level_per_eV_per_atom": 0.11, "mean_states_per_eV_per_atom_in_ranges_from_the_fermi_level": {"−1.5 to 0 eV": 0.34, "−0.3 to 0 eV": 0.1, "0 to 0.3 eV": 0.16, "0 to 1.5 eV": 0.46}, "shares_at_the_fermi_level_percent": {"Zr 4d": 75, "Cu 3d": 11, "P 3p": 7, "the rest": 8}, "states_at_the_fermi_level_per_eV_per_atom_of_its_element": {"Zr 4d": 0.25, "Cu 3d": 0.037, "P 3p": 0.023}}, "structure": {"cell": {"a": 3.798, "c": 3.644}, "sites": [["Zr", "1a", 0, 0, 0], ["Cu", "1d", "1/3", "2/3", 0.5], ["P", "1f", "2/3", "1/3", 0.5]], "relaxed_in": "r²SCAN", "starting_structure": "a calculated one from the Alexandria database"}, "ground_state": {"method": "r²SCAN", "program": "our DFT code", "energy_above_hull_meV_per_atom": 85, "magnetic_order": "none"}, "notes_on_the_results": {"notes": ["Within 1.5 eV of the Fermi level the density of states, per eV and atom and averaged over about 0.1 eV, is highest (0.85) at +1.30 eV. Within 1.5 eV of the Fermi level it is lowest (0.081) at −0.05 eV."]}, "run_times": {"this_property": ["Our DFT code, r²SCAN single point with density of states (3 atoms, 1,210 k-points, 7,200-point k-mesh for the density of states): 41 s on 4 vCPUs (Intel Xeon)."]}}